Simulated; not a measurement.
{"formula": "Mg2PdSn", "space_group": "P6_3/mmc", "property": "Bader charges", "method": {"name": "r²SCAN, with Bader's analysis of the density", "program": "our DFT code", "known_error": "In our tests on over 100 crystals, our DFT code's and VASP's mean charges of an element differed by 0.01 e in the median, and by about 0.3 e at most, in perchlorates, where our DFT code's match a calculation with all the electrons."}, "notes": ["A Bader charge is not an oxidation state: in a salt it's usually smaller, and in an alloy it also counts how the atoms share the space.", "Our own script averages the atoms' charges, and gives any maximum of the density on a bond between two like atoms of a non-metal or metalloid to those atoms.", "Electrons between the atoms, as in an electride, count as an atom's unless the density has a maximum there.", "The values leave out spin–orbit coupling."], "values": {"mean_charges_e": {"Mg": 1.51, "Pd": -2.42, "Sn": -0.6}, "mean_basin_volumes_Å3": {"Mg": 7.1, "Pd": 34.5, "Sn": 30.0}}, "structure": {"cell": {"a": 4.618, "c": 8.534}, "sites": [["Mg", "4f", "1/3", "2/3", 0.5767], ["Pd", "2c", "1/3", "2/3", 0.25], ["Sn", "2b", 0, 0, 0.25]], "relaxed_in": "r²SCAN", "starting_structure": "a calculated one from the Alexandria database"}, "ground_state": {"method": "r²SCAN", "program": "our DFT code", "energy_above_hull_meV_per_atom": 33, "magnetic_order": "none"}, "run_times": {"this_property": ["Our DFT code, r²SCAN single point with Bader charges (8 atoms, 726 k-points): 18 s on 4 vCPUs (AMD EPYC)."]}}